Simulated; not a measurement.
{"formula": "SiC", "space_group": "F-43m", "property": "a dopant's or impurity's charge states, levels and formation energy", "of": {"defect": "Zr on C's site"}, "series": ["Guests on C's site in SiC (F-43m)", "Zr on C's site in different crystals"], "results": {"r²SCAN": {"method": {"name": "r²SCAN supercell at one k-point, searched from several starting structures in PBEsol, corrected for its size, and set against HSE06's band edges, with the energies of the states that are stable or nearly so from a larger supercell of 144 atoms", "program": "VASP 6.6.1 for the supercells and the alignment of the band edges, and our DFT code for the host's permittivities, gap in HSE06 and competing phases, with our own scripts for the search, the relaxations and the size correction", "known_error": "As it's run here, against 33 measured levels of 4d and 5d metals on a site (21 in Si or Ge), this method was 0.18 eV off on average, or 14% of the gap (35% at worst), and mostly too high, where guessing mid-gap is 26% off. Any that it didn't find in the gap (5) count as at its edge. That passed our mark. The tests of the method as it's run here weren't blind: the calculation, and our rules for which values count, were refined after results on those cases had been seen, though nothing was fitted to them. Formation energies were checked only for 8 interstitial 3d metals in Si, and were 0.43 eV (16%) from measured ones on average, and mostly too low.", "formation_energies": "They are VASP's, all lowered by 0.06 eV, which is our DFT code's difference from it on single points at a charge of +2, each with its own elements. That is because VASP's PAW files here are lighter."}, "values": {"host_band_gap_in_HSE06_eV": 2.23, "stable_charges": [4, 3, 2, 1, 0], "transition_levels": [{"charges": "+4/+3", "above_valence_band_eV": 0.17, "below_conduction_band_eV": 2.06}, {"charges": "+3/+2", "above_valence_band_eV": 0.63, "below_conduction_band_eV": 1.6}, {"charges": "+2/+1", "above_valence_band_eV": 1.44, "below_conduction_band_eV": 0.79}, {"charges": "+1/0", "above_valence_band_eV": 1.7, "below_conduction_band_eV": 0.53}], "formation_energy_with_fermi_level_at_valence_band_top_eV": {"+4": 6.65, "+3": 6.82, "+2": 7.44, "+1": 8.88, "0": 10.57, "-1": 13.44}, "formation_energy_with_fermi_level_in_mid_gap_eV": 9.67, "growth_for_these_energies": {"favours_the_defect": "most", "chemical_potentials_from_elements_at_0_K_eV": {"Zr": -1.96, "C": -0.58}, "in_equilibrium_with": ["solid ZrSi from the Materials Project"]}, "unpaired_electrons": {"+4": 0, "+3": 1, "+2": 0, "+1": 1, "0": 0}}, "bader_charges": {"method": "Bader's partition of r²SCAN's density in our DFT code, on VASP's structures and spins, in units of e. They are usually much smaller than formal charges.", "by_the_cell's_charge": {"+4": {"guest": 1.48, "atom_that_it_replaces": -2.89, "nearest_neighbours": [{"element": "Si", "count": 6, "mean_charge": 2.52, "in_the_perfect_crystal": 2.89}, {"element": "C", "count": 4, "mean_charge": -2.84, "in_the_perfect_crystal": -2.89}]}, "+3": {"guest": 1.41, "atom_that_it_replaces": -2.89, "nearest_neighbours": [{"element": "Si", "count": 6, "mean_charge": 2.45, "in_the_perfect_crystal": 2.89}, {"element": "C", "count": 4, "mean_charge": -2.85, "in_the_perfect_crystal": -2.89}]}, "+2": {"guest": 1.29, "atom_that_it_replaces": -2.89, "nearest_neighbours": [{"element": "Si", "count": 6, "mean_charge": 2.43, "in_the_perfect_crystal": 2.89}, {"element": "C", "count": 3, "mean_charge": -2.66, "in_the_perfect_crystal": -2.89}]}, "+1": {"guest": 1.12, "atom_that_it_replaces": -2.89, "nearest_neighbours": [{"element": "Si", "count": 6, "mean_charge": 2.32, "in_the_perfect_crystal": 2.89}, {"element": "C", "count": 3, "mean_charge": -2.86, "in_the_perfect_crystal": -2.89}]}, "0": {"guest": 0.94, "atom_that_it_replaces": -2.89, "nearest_neighbours": [{"element": "Si", "count": 7, "mean_charge": 2.35, "in_the_perfect_crystal": 2.89}, {"element": "C", "count": 3, "mean_charge": -2.88, "in_the_perfect_crystal": -2.89}]}}}, "second_code": {"method": "Our DFT code repeated the stable states in r²SCAN as single points on VASP's structures and spins, with its own PAW files and its own energies of the elements. It then searched each for a lower electronic state, with the spin free and the atoms held. The structures, the band edges, any change in a larger supercell and any hydrogen-like estimate are taken from the first calculation, so those aren't checked.", "levels_above_valence_band": {"(+4/+3)": {"VASP_eV": 0.17, "dft_eV": 0.21, "difference_as_percent_of_the_gap": 1.7}, "(+3/+2)": {"VASP_eV": 0.63, "dft_eV": 0.66, "difference_as_percent_of_the_gap": 1.7}, "(+2/+1)": {"VASP_eV": 1.44, "dft_eV": 1.44, "difference_as_percent_of_the_gap": 0.1}, "(+1/0)": {"VASP_eV": 1.7, "dft_eV": 1.7, "difference_as_percent_of_the_gap": 0.0}}, "formation_energy_from_the_elements_in_mid_gap": {"VASP_eV": 8.34, "dft_eV": 8.29, "difference_as_percent": -0.7}, "search_by_charge": {"+4": "It found no state more than 0.05 eV lower.", "+3": "It found no state more than 0.05 eV lower.", "+2": "It found no state more than 0.05 eV lower.", "+1": "It found no state more than 0.05 eV lower.", "0": "It found no state more than 0.05 eV lower."}}, "g0w0": {"method": "Our DFT code ran G₀W₀ from r²SCAN, without spin–orbit coupling, on the host's own cell, with a k-mesh of 6×6×6, and on the defect's closed shells, with the supercell's 72 sites and one k-point. A closed shell's quasiparticle gives the level with the atoms held, and our own code corrects that for the cell's size, taking its charge as a point. VASP's energy of the relaxation that follows is added where an electron leaves, and subtracted where one arrives. A level that takes several electrons at once is the mean of its steps. These levels weren't converged in the cell's size or checked against measurements, and a d or f level can depend strongly on the functional from which G₀W₀ starts.", "host's_gap_eV": 2.59, "levels": {"(+4/+3)": {"r²SCAN's_level_as_percent_of_HSE06's_gap": 8, "G₀W₀'s_level_above_its_valence_band_eV": 0.16, "as_percent_of_its_gap": 6, "steps": [{"from_charge": 4, "to_charge": 3, "G₀W₀'s_level_with_the_atoms_held_eV": 0.45, "r²SCAN's_relaxation_energy_eV": 0.33, "change_in_a_larger_supercell_eV": 0.05}]}, "(+3/+2)": {"r²SCAN's_level_as_percent_of_HSE06's_gap": 28, "G₀W₀'s_level_above_its_valence_band_eV": 0.66, "as_percent_of_its_gap": 26, "steps": [{"from_charge": 2, "to_charge": 3, "G₀W₀'s_level_with_the_atoms_held_eV": 0.09, "r²SCAN's_relaxation_energy_eV": 0.8, "change_in_a_larger_supercell_eV": -0.23}]}, "(+2/+1)": {"r²SCAN's_level_as_percent_of_HSE06's_gap": 65, "G₀W₀'s_level_above_its_valence_band_eV": 1.43, "as_percent_of_its_gap": 55, "steps": [{"from_charge": 2, "to_charge": 1, "G₀W₀'s_level_with_the_atoms_held_eV": 1.82, "r²SCAN's_relaxation_energy_eV": 0.59, "change_in_a_larger_supercell_eV": 0.2}]}, "(+1/0)": {"r²SCAN's_level_as_percent_of_HSE06's_gap": 76, "G₀W₀'s_level_above_its_valence_band_eV": 1.83, "as_percent_of_its_gap": 71, "steps": [{"from_charge": 0, "to_charge": 1, "G₀W₀'s_level_with_the_atoms_held_eV": 1.47, "r²SCAN's_relaxation_energy_eV": 0.41, "change_in_a_larger_supercell_eV": -0.06}]}}}}, "HSE06": {"method": {"name": "HSE06 supercell at one k-point, with the atoms relaxed from where r²SCAN left them after a search in PBEsol, and corrected for its size, with r²SCAN's changes of energy in a larger supercell of 144 atoms", "program": "Our DFT code, after the semilocal runs in VASP 6.6.1, with our own scripts for the search, the relaxations and the size correction", "known_error": "As it's run here, against 33 measured levels of 4d and 5d metals on a site (21 in Si or Ge), this method was 0.12 eV off on average, or 10% of the gap (32% at worst), and mostly too high, where guessing mid-gap is 26% off. Any that it didn't find in the gap (6) count as at its edge. That passed our mark. The tests of the method as it's run here weren't blind: the calculation, and our rules for which values count, were refined after results on those cases had been seen, though nothing was fitted to them."}, "values": {"host_band_gap_eV": 2.23, "stable_charges": [4, 3, 2, 1, 0], "transition_levels": [{"charges": "+4/+3", "above_valence_band_eV": 0.11, "below_conduction_band_eV": 2.12}, {"charges": "+3/+2", "above_valence_band_eV": 0.45, "below_conduction_band_eV": 1.78}, {"charges": "+2/+1", "above_valence_band_eV": 1.44, "below_conduction_band_eV": 0.79}, {"charges": "+1/0", "above_valence_band_eV": 1.53, "below_conduction_band_eV": 0.69}]}}, "DD-RSH-CAM": {"method": {"name": "DD-RSH-CAM supercell at one k-point, with the atoms relaxed from where r²SCAN left them after a search in PBEsol, and corrected for its size, with r²SCAN's changes of energy in a larger supercell of 144 atoms", "program": "Our DFT code, after the semilocal runs in VASP 6.6.1, with our own scripts for the search, the relaxations and the size correction", "known_error": "As it's run here, against 31 measured levels of 4d and 5d metals on a site (21 in Si or Ge), this method was 0.17 eV off on average, or 13% of the gap (32% at worst), and mostly too high, where guessing mid-gap is 25% off. Any that it didn't find in the gap (6) count as at its edge. That passed our mark. It gave no value for 2 more. The tests of the method as it's run here weren't blind: the calculation, and our rules for which values count, were refined after results on those cases had been seen, though nothing was fitted to them."}, "values": {"host_band_gap_eV": 2.44, "stable_charges": [4, 3, 2, 1, 0], "transition_levels": [{"charges": "+4/+3", "above_valence_band_eV": 0.25, "below_conduction_band_eV": 2.19}, {"charges": "+3/+2", "above_valence_band_eV": 0.62, "below_conduction_band_eV": 1.83}, {"charges": "+2/+1", "above_valence_band_eV": 1.55, "below_conduction_band_eV": 0.9}, {"charges": "+1/0", "above_valence_band_eV": 1.66, "below_conduction_band_eV": 0.78}]}}}, "agreement": "The functionals r²SCAN, HSE06 and DD-RSH-CAM agree that this defect can turn positive (a donor level), and that it is stable at a charge of +4, +3, +2, +1 and 0. A level counts here however deep it is, and needn't dope the crystal. Of the levels that can be compared, (+3/+2) differs most: r²SCAN, HSE06 and DD-RSH-CAM put it 28%, 20% and 25% of the way up their gaps, and differ by 8% of the gap. These results aren't independent: the hybrids start from r²SCAN's structures and spins, or from each other's, and try no other charge, and r²SCAN takes HSE06's band edges.", "formation_energy_from_the_elements_in_mid_gap": {"about": "The guest comes from its element at 0 K, and any atom that it replaces returns to its own, so no compound limits their chemical potentials. The Fermi level is in the middle of HSE06's gap, and each method has its own lowest charge there. The elements have r²SCAN's structures and magnetic orders in each method, but for weak moments and moves worth under 0.05 eV, and any change that r²SCAN found in a larger supercell is added in each. Unless it's noted otherwise, the r²SCAN and rev-vdW-DF2 values are VASP's, shifted by our DFT code's difference from it on single points in r²SCAN. The HSE06 value comes from the same code and supercells as its levels, with no dispersion forces. The rev-vdW-DF2 value comes from single points in VASP on r²SCAN's structures and spins, at each charge within 0.5 eV of the lowest in r²SCAN. HSE06's and rev-vdW-DF2's formation energies haven't been checked against measurements. HSE06's value rests on elemental Zr, and a hybrid is poorly suited to a metal with partly filled d bands.", "r²SCAN": {"program": "VASP, shifted towards our DFT code", "charge": 2, "energy_eV": 8.29}, "HSE06": {"program": "our DFT code", "charge": 2, "energy_eV": 8.23, "by_charge_with_fermi_level_at_valence_band_top_eV": {"+4": 5.45, "+3": 5.56, "+2": 6.0, "+1": 7.44, "0": 8.98}}, "rev-vdW-DF2": {"program": "VASP, shifted towards our DFT code", "charge": 2, "energy_eV": 8.0}, "agreement": {"on_the_sign": "they agree", "spread_eV": 0.29, "spread_as_percent_of_the_mean_size": 4}}, "explaining_quantities": {"about": "These are for the first supercell, and the charges that came out stable, except those whose energy is only an estimate. Each functional relaxes from the last one's structure, and stops once it's predicted to gain under 8 meV more (16 in r²SCAN, after its first step), so distances may be a few hundredths of an Å off its own minimum, or still the last one's. One k-point can split bonds that should be equal, by as much as 6% for a soft centre in a narrow gap, and so a splitting of that size doesn't show a real distortion. A guest's move off its site may be false too. Orbitals are Kohn–Sham ones at the supercell's one k-point, which misses the band edges, and count from that functional's own valence-band top with no correction for the cell's charge, so they aren't transition levels. The nearest atoms needn't all be bonded.", "host_band_edges_on_r²SCAN's_structure_with_the_mean_potentials_aligned": {"r²SCAN": {"valence_band_top_eV": 0.0, "conduction_band_bottom_eV": 1.72}, "HSE06": {"valence_band_top_eV": -0.49, "conduction_band_bottom_eV": 1.74}}, "host_static_permittivity_in_r²SCAN_principal_values": [9.9, 9.9, 9.9], "r²SCAN": {"moments_and_shares": "within VASP's atomic spheres", "nearest_atoms_of_the_replaced_atom_Å": {"Si": [1.89, 1.89, 1.89, 1.89]}, "by_charge": {"+4": {"nearest_atoms_Å": {"Si": [2.38, 2.39, 2.78, 2.8, 2.81, 2.81], "C": [2.44, 2.45, 2.46, 2.48]}, "guest_off_its_site_Å": 1.06, "largest_move_of_a_host_atom_Å": 0.93, "the_cell's_moment_μB": 0, "highest_filled_orbital": {"eV": 0.13, "percent_on_the_guest": 37}, "lowest_empty_orbital": {"eV": 1.1, "percent_on_the_guest": 44}}, "+3": {"nearest_atoms_Å": {"Si": [2.39, 2.39, 2.64, 2.72, 2.8, 2.89], "C": [2.45, 2.45, 2.55, 2.56]}, "guest_off_its_site_Å": 0.98, "largest_move_of_a_host_atom_Å": 0.89, "the_cell's_moment_μB": 1, "moment_on_the_guest_μB": 0.32, "highest_filled_orbital": {"eV": 0.46, "percent_on_the_guest": 41}, "lowest_empty_orbital": {"eV": 1.4, "percent_on_the_guest": 45}}, "+2": {"nearest_atoms_Å": {"C": [2.2, 2.21, 2.21], "Si": [2.36, 2.36, 2.37, 2.67, 2.68, 2.69]}, "guest_off_its_site_Å": 1.27, "largest_move_of_a_host_atom_Å": 0.47, "the_cell's_moment_μB": 0, "highest_filled_orbital": {"eV": 0.58, "percent_on_the_guest": 38}, "lowest_empty_orbital": {"eV": 1.76, "percent_on_the_guest": 37}}, "+1": {"nearest_atoms_Å": {"C": [2.33, 2.46, 2.47], "Si": [2.38, 2.39, 2.4, 2.74, 2.81, 2.82]}, "guest_off_its_site_Å": 0.97, "largest_move_of_a_host_atom_Å": 0.88, "the_cell's_moment_μB": 1, "moment_on_the_guest_μB": 0.39, "highest_filled_orbital": {"eV": 0.93, "percent_on_the_guest": 51}, "lowest_empty_orbital": {"eV": 1.67, "percent_on_the_guest": 44}}, "0": {"nearest_atoms_Å": {"Si": [2.33, 2.35, 2.36, 2.73, 2.81, 2.82, 2.84], "C": [2.38, 2.4, 2.4]}, "guest_off_its_site_Å": 0.99, "largest_move_of_a_host_atom_Å": 0.59, "the_cell's_moment_μB": 0, "highest_filled_orbital": {"eV": 1.11, "percent_on_the_guest": 46}, "lowest_empty_orbital": {"eV": 2.53, "percent_on_the_guest": 12}}}}, "HSE06": {"moments_and_shares": "Hirshfeld's and Voronoi's, in our DFT code", "nearest_atoms_of_the_replaced_atom_Å": {"Si": [1.89, 1.89, 1.89, 1.89]}, "by_charge": {"+4": {"nearest_atoms_Å": {"Si": [2.35, 2.37, 2.76, 2.77, 2.83, 2.83], "C": [2.44, 2.44, 2.46, 2.47]}, "guest_off_its_site_Å": 1.08, "largest_move_of_a_host_atom_Å": 0.91, "the_cell's_moment_μB": 0, "highest_filled_orbital": {"eV": 0.27, "percent_on_the_guest": 23}, "lowest_empty_orbital": {"eV": 1.86, "percent_on_the_guest": 29}}, "+3": {"nearest_atoms_Å": {"Si": [2.36, 2.37, 2.68, 2.75, 2.77, 2.85], "C": [2.44, 2.44, 2.53, 2.53]}, "guest_off_its_site_Å": 1.02, "largest_move_of_a_host_atom_Å": 0.87, "the_cell's_moment_μB": 1, "moment_on_the_guest_μB": 0.37, "highest_filled_orbital": {"eV": 0.74, "percent_on_the_guest": 28}, "lowest_empty_orbital": {"eV": 2.14, "percent_on_the_guest": 26}}, "+2": {"nearest_atoms_Å": {"C": [2.18, 2.19, 2.19], "Si": [2.35, 2.35, 2.36, 2.67, 2.69, 2.69]}, "guest_off_its_site_Å": 1.27, "largest_move_of_a_host_atom_Å": 0.47, "the_cell's_moment_μB": 0, "highest_filled_orbital": {"eV": 0.64, "percent_on_the_guest": 22}, "lowest_empty_orbital": {"eV": 2.36, "percent_on_the_guest": 16}}, "+1": {"nearest_atoms_Å": {"C": [2.33, 2.43, 2.44], "Si": [2.37, 2.39, 2.4, 2.74, 2.81, 2.81]}, "guest_off_its_site_Å": 0.98, "largest_move_of_a_host_atom_Å": 0.88, "the_cell's_moment_μB": 1, "moment_on_the_guest_μB": 0.4, "highest_filled_orbital": {"eV": 1.1, "percent_on_the_guest": 22}, "lowest_empty_orbital": {"eV": 2.27, "percent_on_the_guest": 23}}, "0": {"nearest_atoms_Å": {"Si": [2.34, 2.36, 2.37, 2.73, 2.8, 2.81, 2.81], "C": [2.37, 2.38, 2.37]}, "guest_off_its_site_Å": 1.01, "largest_move_of_a_host_atom_Å": 0.58, "the_cell's_moment_μB": 0, "highest_filled_orbital": {"eV": 1.28, "percent_on_the_guest": 22}, "lowest_empty_orbital": {"eV": 3.03, "percent_on_the_guest": 5}}}}, "DD-RSH-CAM": {"moments_and_shares": "Hirshfeld's and Voronoi's, in our DFT code", "nearest_atoms_of_the_replaced_atom_Å": {"Si": [1.89, 1.89, 1.89, 1.89]}, "by_charge": {"+4": {"nearest_atoms_Å": {"Si": [2.37, 2.38, 2.77, 2.78, 2.81, 2.82], "C": [2.44, 2.44, 2.45, 2.46]}, "guest_off_its_site_Å": 1.08, "largest_move_of_a_host_atom_Å": 0.91, "the_cell's_moment_μB": 0, "highest_filled_orbital": {"eV": 0.28, "percent_on_the_guest": 22}, "lowest_empty_orbital": {"eV": 2.1, "percent_on_the_guest": 28}}, "+3": {"nearest_atoms_Å": {"Si": [2.38, 2.38, 2.66, 2.74, 2.78, 2.86], "C": [2.44, 2.44, 2.54, 2.54]}, "guest_off_its_site_Å": 1.0, "largest_move_of_a_host_atom_Å": 0.88, "the_cell's_moment_μB": 1, "moment_on_the_guest_μB": 0.37, "highest_filled_orbital": {"eV": 0.68, "percent_on_the_guest": 28}, "lowest_empty_orbital": {"eV": 2.35, "percent_on_the_guest": 26}}, "+2": {"nearest_atoms_Å": {"C": [2.18, 2.19, 2.19], "Si": [2.36, 2.36, 2.37, 2.66, 2.68, 2.69]}, "guest_off_its_site_Å": 1.28, "largest_move_of_a_host_atom_Å": 0.47, "the_cell's_moment_μB": 0, "highest_filled_orbital": {"eV": 0.65, "percent_on_the_guest": 22}, "lowest_empty_orbital": {"eV": 2.62, "percent_on_the_guest": 15}}, "+1": {"nearest_atoms_Å": {"C": [2.32, 2.43, 2.43], "Si": [2.38, 2.4, 2.41, 2.75, 2.8, 2.8]}, "guest_off_its_site_Å": 0.98, "largest_move_of_a_host_atom_Å": 0.87, "the_cell's_moment_μB": 1, "moment_on_the_guest_μB": 0.41, "highest_filled_orbital": {"eV": 1.09, "percent_on_the_guest": 21}, "lowest_empty_orbital": {"eV": 2.53, "percent_on_the_guest": 23}}, "0": {"nearest_atoms_Å": {"Si": [2.34, 2.36, 2.37, 2.73, 2.79, 2.81, 2.81], "C": [2.37, 2.37, 2.37]}, "guest_off_its_site_Å": 1.01, "largest_move_of_a_host_atom_Å": 0.59, "the_cell's_moment_μB": 0, "highest_filled_orbital": {"eV": 1.25, "percent_on_the_guest": 22}, "lowest_empty_orbital": {"eV": 3.28, "percent_on_the_guest": 5}}}}}, "structure": {"host": {"relaxed_in": "r²SCAN", "relaxed_by": "our DFT code", "cell": {"a": 4.357}, "sites": [["Si", "4a", 0, 0, 0], ["C", "4c", 0.25, 0.25, 0.25]], "starting_structure": "a measured one from the Crystallography Open Database"}, "defect_in_r²SCAN": {"supercell_vectors_Å": [[0.0, -4.357, 8.713], [8.713, 0.0, 4.357], [-4.357, 8.713, 0.0]], "the_16_nearest_atoms_from_the_guest_by_charge_Å": {"+4": [["Si", 0.46, -1.63, 1.67], ["Si", 0.43, 1.66, -1.66], ["C", 1.16, -2.15, 0.01], ["C", 1.15, 0.03, 2.16], ["C", 1.15, 0.02, -2.18], ["C", 1.14, 2.2, -0.03], ["Si", 2.32, -1.07, -1.1], ["Si", 2.31, 1.14, 1.08], ["Si", -2.33, -1.08, -1.12], ["Si", -2.32, 1.15, 1.09], ["C", -1.06, -2.09, -2.1], ["C", -1.05, 2.16, 2.1], ["C", 3.33, 0.03, -0.01], ["C", -1.12, -2.23, 2.26], ["Si", 0.01, -3.25, -1.07], ["Si", 0.01, -1.07, -3.26]], "+3": [["Si", 0.53, -1.72, 1.58], ["Si", 0.53, 1.56, -1.74], ["C", 1.25, -0.07, 2.11], ["C", 1.25, 2.11, -0.1], ["C", 1.22, -0.1, -2.24], ["C", 1.22, -2.25, -0.07], ["Si", -2.2, 1.04, 1.03], ["Si", -2.14, -1.19, -1.19], ["Si", 2.4, 1.03, 1.01], ["Si", 2.37, -1.17, -1.16], ["C", -0.96, 2.08, 2.06], ["C", -0.98, -2.27, -2.24], ["Si", 0.11, 1.04, 3.19], ["Si", 0.12, 3.21, 1.0], ["C", -1.03, -2.34, 2.2], ["C", -1.03, 2.2, -2.35]], "+2": [["C", -0.76, 1.48, 1.45], ["C", 1.47, 1.45, -0.78], ["C", 1.47, -0.77, 1.46], ["Si", 0.46, -2.27, 0.46], ["Si", 0.45, 0.46, -2.27], ["Si", -2.28, 0.46, 0.44], ["Si", 0.36, 0.37, 2.62], ["Si", 2.64, 0.35, 0.34], ["Si", 0.38, 2.64, 0.35], ["Si", -1.74, -1.72, -1.73], ["C", 1.54, -0.78, -3.02], ["C", -3.03, -0.76, 1.53], ["C", -0.78, -3.02, 1.54], ["C", 1.54, -3.03, -0.77], ["C", -0.77, 1.54, -3.04], ["C", -3.03, 1.55, -0.78]], "+1": [["C", 1.64, -1.62, 0.36], ["Si", -2.11, -0.58, -0.92], ["Si", 0.95, -0.91, 1.99], ["Si", 0.61, 2.13, -0.93], ["C", -0.66, -1.53, -1.8], ["C", 1.53, 0.66, -1.81], ["Si", -1.67, 1.7, 1.35], ["Si", 0.45, -2.68, -0.73], ["Si", 2.68, -0.44, -0.75], ["Si", 0.44, -0.44, -2.93], ["C", -0.66, -1.59, 2.57], ["C", 1.62, 0.69, 2.56], ["C", -2.89, -1.6, 0.39], ["C", 1.64, 2.93, 0.36], ["Si", -1.73, -2.64, 1.44], ["Si", 2.66, 1.76, 1.42]], "0": [["Si", -2.08, -0.72, -0.76], ["Si", 0.74, 2.09, -0.77], ["Si", 0.78, -0.77, 2.08], ["C", 1.63, -1.64, 0.58], ["C", 1.61, 0.61, -1.67], ["C", -0.61, -1.64, -1.65], ["Si", -1.59, 1.59, 1.56], ["Si", 2.71, -0.5, -0.55], ["Si", 0.49, -2.73, -0.53], ["Si", 0.49, -0.52, -2.75], ["C", 1.7, 0.64, 2.81], ["C", -0.62, -1.69, 2.82], ["C", -2.84, -1.69, 0.6], ["C", 1.69, 2.86, 0.58], ["C", -2.86, 0.62, -1.72], ["C", -0.62, 2.86, -1.73]]}}}, "notes": {"on all the methods": ["Charges from +6 to −2 were calculated, in a supercell of 72 atoms whose images lie 9.7 Å apart. There, at one mean-value k-point, away from Γ, VASP relaxed 107 defect structures with PBEsol, and then, with r²SCAN, the best at each charge that the defect held. A relaxation stops, often at its first step in the second functional, once it is predicted to gain under 4 meV more in the first or 8 meV in the second (16 after its first step), and that gain is counted. One that runs out of steps may have up to 50 meV left. The size correction (after Kumagai and Oba) uses a static permittivity of 9.9. Of the structures in PBEsol, 52 began from random distortions, at charges of +4, +3, +2, +1 and 0. Where PBEsol left other forms near the best there, the lowest few were relaxed in r²SCAN too. Last, nine in PBEsol began from the best structure of a nearby charge. That stage found no clearly lower state that is counted. Since the first supercell's size can decide between close structures, four more of them, at charges of +3, +2 and +1, were relaxed in r²SCAN in a larger one too. So was one that came of relaxing a winner's structure at a nearby charge in the first supercell, at a charge of +3. For the charge +2 such a structure lies 0.22 eV (10% of HSE06's gap) below the earlier choice there, and 0.08 eV above it in the first supercell. It takes that one's place in both cells. A structure that was replaced didn't go on to the hybrids, in which it could be the lower. Its best at +6 and +5 was so far from stable in PBEsol that it was taken no further.", "An electron that might trap itself beside it wasn't sought.", "Only the nearest neighbours are listed, so longer bonds may be left out.", "Every value leaves out spin–orbit coupling, which in r²SCAN hardly changes the host's gap.", "The host was relaxed with its symmetry kept. On a coarser k-mesh that both codes took, VASP's gap with the supercell's PAW files differs from our DFT code's in HSE06 by +0.004 eV (+0.2%), and in DD-RSH-CAM by +0.025 eV (+1.0%).", "DD-RSH-CAM's share of exact exchange comes from the electronic permittivity in r²SCAN, and wasn't made self-consistent. Fitted to the screening in the random-phase approximation on r²SCAN's bands, its inverse range is 1.45 Å⁻¹.", "The search can still miss a lower structure. In 91 settled defects of a random sample, twelve further random starting structures at each charge that they held lowered the least energy at some Fermi level by over 0.1 eV in 11, in r²SCAN's first supercell. The median of those falls was 0.4 eV (17% of the gap), and the largest 1.9 eV. Counting unstable charges too, 27 of 424 states fell by over 0.1 eV. This record's values include no such further random structures.", "To scale any error here, 0.1 eV is 4.5% of this crystal's gap in HSE06. The tests and other runs of ours that the methods' notes cite mostly used earlier builds of the programs."], "on r²SCAN": ["Aligned by the mean electrostatic potential, HSE06's valence-band top lies 0.49 eV below r²SCAN's, and its conduction-band bottom 0.01 eV above r²SCAN's, whose gap is 1.72 eV with the supercell's settings. Unless it is said below, a deep level stays put while those edges move, so its depth changes by that edge's shift.", "With r²SCAN, VASP also relaxed the states that are stable or nearly so in a larger supercell, of 144 atoms whose images lie 12.7 Å apart, and corrected them likewise. That changed their energies by +0.18 eV at +4, +0.23 eV at +3, 0.00 eV at +2, +0.20 eV at +1 and +0.14 eV at 0. The results include those changes, while the structures and the relaxation that follows a capture are the first cell's. Any other charge takes the change of the nearest one that was repeated, or of that one's earlier structure where the larger cell chose another. Counting from the valence-band top, and with the structures that the larger cell chose, the first cell alone gave (+4/+3) at 0.12 eV; (+3/+2) at 0.85 eV; (+2/+1) at 1.23 eV; (+1/0) at 1.75 eV. A still larger cell might move (+3/+2) and (+2/+1) by up to as much again, either way.", "At a charge of 0, it has 7 Si at 2.33 to 2.84 Å and 3 C at 2.39 Å, where C had 4 Si at 1.89 Å, and lies 1.0 Å off the site. At a charge of +1, with one unpaired electron and 58% of the atoms' spin on one Zr, it has 3 C at 2.33 to 2.47 Å and 6 Si at 2.38 to 2.82 Å, where C had 4 Si at 1.89 Å, and lies 1.0 Å off the site, and one Si atom has moved 0.9 Å away from the defect's site. At a charge of +2, it has 3 C at 2.21 Å and 6 Si at 2.36 to 2.69 Å, where C had 4 Si at 1.89 Å (of which 1 Si is now 2.99 Å away), and lies 1.3 Å off the site. At a charge of +3, with one unpaired electron and 48% of the atoms' spin on one Zr, it has 6 Si at 2.39 to 2.89 Å and 4 C at 2.45 to 2.56 Å, where C had 4 Si at 1.89 Å, and lies 1.0 Å off the site, and 2 Si atoms have moved 0.9 Å away from the defect's site. At a charge of +4, it has 6 Si at 2.38 to 2.81 Å and 4 C at 2.44 to 2.48 Å, where C had 4 Si at 1.89 Å, and lies 1.1 Å off the site, and 2 Si atoms have moved 0.9 Å away from the defect's site.", "At a charge of +1 the defect can capture a hole from the valence-band top, which frees 1.44 eV. Its luminescence isn't settled, since in one parabola the forces would account for under half of the relaxation within the cell (as where a bond forms or breaks, or more rarely where one k-point sets the two states' unlike orientations apart in energy). The atoms then move, by 5.0 amu^½ Å in mass-weighted distance. Any error in HSE06's gap passes into these energies. The two charges' structures weren't found in matching places and orientations, and copies that are alike in the crystal can differ in energy in this supercell at its one k-point. So the final state was relaxed again from its copy nearest the initial structure, and ended 0.11 eV higher.", "Where Zr has a partly filled d or f shell, its levels are less sure, since r²SCAN misplaces such a shell. That near the valence-band top, and at so high a charge, (+4/+3) may not lie in the gap at all, given the error of the correction for the cell's size.", "With the Fermi level at the valence-band top, the formation energy is 16.54 eV at a charge of −2. By these runs that charge is never stable, and in a larger cell the defect may not keep it.", "The supercell's shape and volume were held, and the strain around this Zr reaches its images, so the formation energies may be too high or too low.", "The size correction reaches 4.0 eV in the first supercell, so the energy at a charge of +4 and +3 is less sure. The level (+4/+3) lies inside r²SCAN's own valence band, and would leave the gap if it moved with that edge to HSE06's.", "The chemical potentials rest on energies at 0 K in r²SCAN, by our DFT code, of the elements, the host and any competing phases, each relaxed within its symmetry and searched for lower magnetic states in small cells. Those phases were picked from lists of known and predicted crystals by earlier calculations and learned potentials' estimates, so one may have been missed. Unmeasured cells that seem to be only the host with a little of the guest weren't counted.", "The formation energy depends only on the difference between the two chemical potentials, and other pairs may give the same."], "on HSE06": ["Our DFT code then relaxed the perfect cell and eight of the defect's structures in HSE06, on the same lattice. The perfect cell's atoms hardly moved. The valence-band top is the perfect cell's highest level, moved by HSE06's step from its k-point to the true top, and the gap of 2.2 eV is HSE06's by our DFT code.", "At each structure's end our DFT code searched for a lower electronic state, with the net spin free. The atoms were held in that search, so it can miss a state that is lower only once they have moved. For the states that count it found none more than 0.03 eV lower.", "With r²SCAN, VASP also relaxed the states that are stable or nearly so in a larger supercell, of 144 atoms whose images lie 12.7 Å apart, and corrected them likewise. That changed their energies by +0.18 eV at +4, +0.23 eV at +3, 0.00 eV at +2, +0.20 eV at +1 and +0.14 eV at 0. HSE06 wasn't run in that cell, and its energies at those charges are given the same changes. A still larger cell might move a level by up to as much again, either way. Any other charge takes the change of the nearest one that was repeated, or of that one's earlier structure where the larger cell chose another.", "As the Fermi level rises through the gap, the defect's charge goes from +4 to +3, then +2, then +1, then 0. (+4/+3) lies 0.11 eV above the valence-band top and 2.12 eV below the conduction-band bottom. (+3/+2) lies 0.45 eV above the valence-band top and 1.78 eV below the conduction-band bottom. (+2/+1) lies 1.44 eV above the valence-band top and 0.79 eV below the conduction-band bottom. (+1/0) lies 1.53 eV above the valence-band top and 0.69 eV below the conduction-band bottom. No negative state was found to be stable in the gap.", "Counting from the valence-band top, the study from r²SCAN's energies, in the same gap, has (+4/+3) at 0.17 eV; (+3/+2) at 0.63 eV; (+2/+1) at 1.44 eV; (+1/0) at 1.70 eV.", "At a charge of 0, it has 7 Si at 2.34 to 2.81 Å and 3 C at 2.37 Å, where C had 4 Si at 1.89 Å, and lies 1.0 Å off the site. At a charge of +1, with one unpaired electron and 39% of the atoms' spin on one Zr, it has 3 C at 2.33 to 2.44 Å and 6 Si at 2.37 to 2.81 Å, where C had 4 Si at 1.89 Å, and lies 1.0 Å off the site, and one Si atom has moved 0.9 Å away from the defect's site. At a charge of +2, it has 3 C at 2.19 Å and 3 Si at 2.36 Å, where C had 4 Si at 1.89 Å (of which 1 Si is now 2.98 Å away), and lies 1.3 Å off the site. At a charge of +3, with one unpaired electron and 52% of the atoms' spin on one Zr and one Si, it has 6 Si at 2.36 to 2.85 Å and 4 C at 2.44 to 2.53 Å, where C had 4 Si at 1.89 Å, and lies 1.0 Å off the site, and 2 Si atoms have moved 0.9 Å away from the defect's site. At a charge of +4, it has 6 Si at 2.35 to 2.83 Å and 4 C at 2.44 to 2.47 Å, where C had 4 Si at 1.89 Å, and lies 1.1 Å off the site, and 2 Si atoms have moved 0.9 Å away from the defect's site.", "The defect's own relaxation in HSE06 gained 0.03 eV at +4, 0.04 eV at +3, 0.01 eV at +2, 0.01 eV at +1, 0.02 eV at 0, 0.01 eV at −1 and 0.01 eV at −2.", "At a charge of +1 the defect can capture a hole from the valence-band top, which frees 1.44 eV. Its luminescence isn't settled, since in one parabola the forces would account for under half of the relaxation within the cell (as where a bond forms or breaks, or more rarely where one k-point sets the two states' unlike orientations apart in energy). The atoms then move, by 4.9 amu^½ Å in mass-weighted distance. Any error in HSE06's gap passes into these energies. The two charges' structures weren't found in matching places and orientations, and copies that are alike in the crystal can differ in energy in this supercell at its one k-point. So the final state was relaxed again from its copy nearest the initial structure, and ended 0.10 eV higher.", "Where Zr has a partly filled d or f shell, its levels are less sure, since its starting structures and spins come from semilocal functionals, and a hybrid too can misplace such a shell. That near the valence-band top, and at so high a charge, (+4/+3) may not lie in the gap at all, given the error of the correction for the cell's size.", "The charge +1 is stable by only 0.05 eV, which is within this method's error, so it may not be stable at all."], "on DD-RSH-CAM": ["Our DFT code then relaxed the perfect cell and eight of the defect's structures in DD-RSH-CAM, on the same lattice. The perfect cell's atoms hardly moved. The valence-band top is the perfect cell's highest level, moved by DD-RSH-CAM's step from its k-point to the true top, and the gap of 2.4 eV is DD-RSH-CAM's by our DFT code. DD-RSH-CAM's share of exact exchange falls from 100% at short range to 15% at long range, which is the inverse of the crystal's electronic permittivity, and is half way between at 0.3 Å.", "At each structure's end our DFT code searched for a lower electronic state, with the net spin free. The atoms were held in that search, so it can miss a state that is lower only once they have moved. For the states that count it found none more than 0.03 eV lower.", "With r²SCAN, VASP also relaxed the states that are stable or nearly so in a larger supercell, of 144 atoms whose images lie 12.7 Å apart, and corrected them likewise. That changed their energies by +0.18 eV at +4, +0.23 eV at +3, 0.00 eV at +2, +0.20 eV at +1 and +0.14 eV at 0. DD-RSH-CAM wasn't run in that cell, and its energies at those charges are given the same changes. A still larger cell might move a level by up to as much again, either way. Any other charge takes the change of the nearest one that was repeated, or of that one's earlier structure where the larger cell chose another.", "As the Fermi level rises through the gap, the defect's charge goes from +4 to +3, then +2, then +1, then 0. (+4/+3) lies 0.25 eV above the valence-band top and 2.19 eV below the conduction-band bottom. (+3/+2) lies 0.62 eV above the valence-band top and 1.83 eV below the conduction-band bottom. (+2/+1) lies 1.55 eV above the valence-band top and 0.90 eV below the conduction-band bottom. (+1/0) lies 1.66 eV above the valence-band top and 0.78 eV below the conduction-band bottom. No negative state was found to be stable in the gap.", "Counting from the valence-band top, the study from r²SCAN's energies, in HSE06's gap of 2.2 eV, has (+4/+3) at 0.17 eV; (+3/+2) at 0.63 eV; (+2/+1) at 1.44 eV; (+1/0) at 1.70 eV. That puts (+4/+3) 2.06 eV, (+3/+2) 1.60 eV, (+2/+1) 0.79 eV and (+1/0) 0.53 eV below HSE06's conduction-band bottom.", "At a charge of 0, it has 7 Si at 2.34 to 2.81 Å and 3 C at 2.37 Å, where C had 4 Si at 1.89 Å, and lies 1.0 Å off the site. At a charge of +1, with one unpaired electron and 40% of the atoms' spin on one Zr, it has 3 C at 2.32 to 2.43 Å and 6 Si at 2.38 to 2.80 Å, where C had 4 Si at 1.89 Å, and lies 1.0 Å off the site, and one Si atom has moved 0.9 Å away from the defect's site. At a charge of +2, it has 3 C at 2.19 Å and 3 Si at 2.36 Å, where C had 4 Si at 1.89 Å (of which 1 Si is now 2.99 Å away), and lies 1.3 Å off the site. At a charge of +3, with one unpaired electron and 52% of the atoms' spin on one Zr and one Si, it has 6 Si at 2.38 to 2.86 Å and 4 C at 2.44 to 2.54 Å, where C had 4 Si at 1.89 Å, and lies 1.0 Å off the site, and 2 Si atoms have moved 0.9 Å away from the defect's site. At a charge of +4, it has 6 Si at 2.37 to 2.82 Å and 4 C at 2.45 Å, where C had 4 Si at 1.89 Å, and lies 1.1 Å off the site, and 2 Si atoms have moved 0.9 Å away from the defect's site.", "The defect's own relaxation in DD-RSH-CAM gained 0.03 eV at +4, 0.04 eV at +3, 0.01 eV at +2, 0.01 eV at +1, 0.02 eV at 0, 0.01 eV at −1 and 0.01 eV at −2.", "At a charge of +1 the defect can capture a hole from the valence-band top, which frees 1.55 eV. Its luminescence isn't settled, since in one parabola the forces would account for under half of the relaxation within the cell (as where a bond forms or breaks, or more rarely where one k-point sets the two states' unlike orientations apart in energy). The atoms then move, by 4.8 amu^½ Å in mass-weighted distance. Any error in DD-RSH-CAM's gap passes into these energies. The two charges' structures weren't found in matching places and orientations, and copies that are alike in the crystal can differ in energy in this supercell at its one k-point. So the final state was relaxed again from its copy nearest the initial structure, and ended 0.10 eV higher.", "Where Zr has a partly filled d or f shell, its levels are less sure, since its starting structures and spins come from semilocal functionals, and a hybrid too can misplace such a shell. That near the valence-band top, and at so high a charge, (+4/+3) may not lie in the gap at all, given the error of the correction for the cell's size.", "The charge +1 is stable by only 0.05 eV, which is within this method's error, so it may not be stable at all."]}, "run_times": ["HSE06 single point, with a search for lower states, in our DFT code (72 atoms): 85 s on 8 vCPUs (AMD EPYC).", "HSE06 relaxation, with a search for lower states, in our DFT code, 4 runs (72 atoms): 34 to 389 s each on 8 vCPUs (AMD EPYC, Intel Xeon).", "HSE06 band edges of the host in our DFT code (2 atoms): 5 s on 16 vCPUs (AMD EPYC).", "HSE06 relaxation, with a search for lower states, in our DFT code, 6 runs (72 atoms): 15 to 23 s each on one H200.", "DD-RSH-CAM single point, with a search for lower states, in our DFT code (72 atoms): 107 s on 8 vCPUs (AMD EPYC).", "DD-RSH-CAM relaxation, with a search for lower states, in our DFT code, 4 runs (72 atoms): 48 to 527 s each on 8 vCPUs (AMD EPYC, Intel Xeon).", "DD-RSH-CAM band edges of the host in our DFT code (2 atoms): 7 s on 16 vCPUs (AMD EPYC).", "DD-RSH-CAM relaxation, with a search for lower states, in our DFT code, 6 runs (72 atoms): 22 to 32 s each on one H200.", "HSE06 single point, with a search for lower states, in our DFT code (72 atoms): 9 s on one H200.", "DD-RSH-CAM single point, with a search for lower states, in our DFT code (72 atoms): 15 s on one H200.", "HSE06 single point of a reference in our DFT code, 2 runs (2 to 4 atoms): 16 to 31 s each on 8 vCPUs (AMD EPYC).", "r²SCAN single point, with a search for lower states, in our DFT code, 6 runs (72 atoms): 36 to 63 s each on 8 vCPUs (AMD EPYC, Intel Xeon).", "r²SCAN single point of a reference in our DFT code, 2 runs (2 to 4 atoms): 4 to 11 s each on 8 vCPUs (AMD EPYC, Intel Xeon).", "G₀W₀ of the host in our DFT code (2 atoms): 5 s on 16 vCPUs (AMD EPYC).", "G₀W₀ of a doped supercell in our DFT code, 3 runs (72 atoms): 29 to 69 s each on 16 vCPUs (Intel Xeon)."]}